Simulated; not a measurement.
{"formula": "Tl2PbBr2F2", "space_group": "I4/mmm", "property": "refractive index and optical absorption", "method": {"name": "r²SCAN with spin–orbit coupling, by independent particles, with the shift that would give HSE06's gap without the coupling, and without excitons, local fields or phonons", "program": "dft", "known_error": "In our tests it missed 15 measured gaps of compounds of Tl, Pb or Bi by 0.4 eV on average, mostly too low, and eight refractive indices were 4% too high."}, "notes": ["Each transition is smeared by 0.1 eV, which limits how well an onset is placed.", "In our tests on five halides of Tl or Pb, HSE06's gap with the coupling was 0.4 to 1.0 eV narrower than the measured one.", "The remaining notes are on the crystal's structure and ground state.", "Without spin–orbit coupling, the gap in r²SCAN+rVV10 of a halide of Tl or Pb is typically about 10% too narrow.", "With spin–orbit coupling a gap in r²SCAN+rVV10 is usually too narrow, so it needn't be nearer the real one than the gap without."], "values": {"refractive_index_at_long_wavelengths": 2.18, "electronic_permittivity": 4.74, "refractive_index_at_589_nm": 2.31, "refractive_index_at_589_nm_by_polarisation": {"across c": 2.21, "along c": 2.49}, "birefringence_at_long_wavelengths": 0.217, "birefringence_at_589_nm": 0.281, "abbe_number": 11, "onset_of_direct_absorption_at_1_per_μm_eV": 3.11, "onset_above_band_gap_eV": 0.07, "onset_of_direct_absorption_at_10_per_μm_eV": 3.62, "direct_absorption_at_589_nm_per_μm": 0, "efficiency_of_an_ideal_solar_cell_0.5_μm_thick_by_direct_absorption_percent": 3.3}, "structure": {"cell": {"a": 4.744, "c": 16.81}, "sites": [["Tl", "4e", 0, 0, 0.3699], ["Pb", "2a", 0, 0, 0], ["Br", "4e", 0, 0, 0.1803], ["F", "4c", 0, 0.5, 0]], "relaxed_in": "r²SCAN+rVV10", "starting_structure": "a calculated one from the Alexandria database"}, "ground_state": {"method": "r²SCAN+rVV10", "program": "dft", "energy_above_hull_meV_per_atom": 80, "magnetic_order": "none"}, "notes_on_the_results": {"notes": ["Every transition is moved up by 0.53 eV, which without the coupling would make the least direct gap 3.77 eV, as in HSE06. The coupling narrows r²SCAN's least direct gap by 0.66 eV, to 2.58 eV, which the shift makes 3.11 eV. It narrows r²SCAN's band gap by 0.36 eV, and the same change turns the 3.40 eV in HSE06 into 3.04 eV.", "Up to 10 eV, the mean ε₂, smoothed by 0.1 eV, has a peak of 6.3 at 5.3 eV.", "Sunlight (AM1.5G) offers 1.6 mA/cm² above the band gap of 3.04 eV, of which a film 500 nm thick on a mirror, with no reflection at its front, absorbs 1.3 by direct transitions. With only the radiative loss of a perfect absorber with that gap, a film's efficiency would be 3.3%.", "Without the coupling, by the same functional and shift, absorption would reach 1 per μm at 3.77 eV, which is 0.37 eV above its band gap of 3.40 eV; the index at 589 nm would be 2.22; the Abbe number would be 15.1; a film's efficiency would be 0.3%."]}, "run_times": {"this_property": ["r²SCAN single point, 2 runs (7 atoms): 8 s (75 k-points) and 11 s (243 k-points) on 4 vCPUs (Intel Xeon).", "r²SCAN single point with band energies, 2 runs (7 atoms, 75 k-points): 4 s (bands at 13 k-points) and 8 s (bands at 40 k-points) on 4 vCPUs (Intel Xeon).", "HSE06 single point with band energies (7 atoms, 75 k-points, bands at 4 k-points): 11 s on 16 vCPUs (AMD EPYC).", "r²SCAN+SOC single point with band energies (7 atoms, 75 k-points, with a search for the band edges over many further k-points): 11 s on 16 vCPUs (Intel Xeon).", "r²SCAN+SOC single point with independent-particle optics (7 atoms, 147 k-points, 18,375-point k-mesh for the optics, 138 bands): 10 min on 16 vCPUs (Intel Xeon).", "r²SCAN single point with independent-particle optics (7 atoms, 147 k-points, 18,375-point k-mesh for the optics, 69 bands): 58 s on 16 vCPUs (AMD EPYC).", "r²SCAN single point with independent-particle optics (7 atoms, 100 k-points, 50-point k-mesh for the optics, 69 bands, k·p interpolation between the k-points): 21 s on 4 vCPUs (Intel Xeon).", "Together these used 3.1 vCPU-hours."]}}